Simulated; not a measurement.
{"formula": "CaLa5In6", "space_group": "Cmmm", "property": "optical response and colour of a metal", "method": {"name": "r²SCAN", "program": "dft", "known_error": "In our tests on 21 metals, its reflectance near 633 nm missed the measured one by 4 percentage points in the median, but by 19 to 28 in copper, TiN and AuAl₂, and in an earlier test by 38 in VN."}, "notes": ["The spectrum is that of independent particles, without local fields or spin–orbit coupling. The free electrons' damping isn't calculated, but taken as 0.1 eV. The transitions between bands are smeared by 0.1 eV, and their lifetimes, which would smooth peaks and dips, are left out.", "A reflectance is a flat surface's at normal incidence, and the colour is that of its mirror reflection in daylight. They and ε are means over polarisations. The film is free-standing and has that mean ε, and the sunlight is AM1.5G. The sphere is far smaller than the wavelength, and a value for a range is a mean over photon energy.", "r²SCAN misplaces the f levels of La, so the transitions from or to them are unreliable.", "The lowest plasmon is taken as the first energy at which ε₁ rises through zero with an ε₂ under 2, or under 5 if that zero is sharp. The strongest peak of energy loss can lie far higher. Over 8 eV ε₁ often grazes zero, so the plasmon can be many eV wide, and another zero could have counted. Its energy hasn't been tested against measurement."], "structure": {"cell": {"a": 5.549, "b": 16.69, "c": 7.929}, "sites": [["Ca", "2a", 0, 0, 0], ["La", "2d", 0, 0, 0.5], ["La", "4i", 0, 0.3373, 0], ["La", "4j", 0, 0.33, 0.5], ["In", "4l", 0, 0.5, 0.2492], ["In", "8n", 0, 0.1637, 0.244]], "relaxed_in": "r²SCAN", "starting_structure": "a calculated one from the Alexandria database"}, "values": {"unscreened_plasma_energy_of_free_electrons_eV": 3.08, "least_unscreened_plasma_energy_over_polarisations_eV": 2.9, "polarisation_of_plasmon_and_onset": "none, as they are those of the mean ε", "lowest_plasmon_eV": 10.19, "interband_onset_eV": null, "reflectance_percent": {"450 nm": 59, "550 nm": 64, "633 nm": 61, "650 nm": 60}, "permittivity_at_633_nm": {"ε1": -4.7, "ε2": 25}, "interband_ε2": {"0.5 eV": 20, "0.75 eV": 30, "1 eV": 42, "1.25 eV": 36, "1.5 eV": 34, "2 eV": 24, "3 eV": 9.1, "5 eV": 4.8}, "plasmonic_quality_−ε1/ε2_at_633_nm": 0.19, "colour_CIELAB": {"L*": 83, "a*": -3, "b*": 3, "C*": 5}, "sunlight_absorbed_by_an_opaque_piece_percent": 39, "daylight_through_a_10_nm_film_percent": 21, "width_of_hyperbolic_range_eV": 0.0, "absorption_of_a_small_sphere_in_water_um2_per_um3": {"400 to 700 nm": 18, "700 to 1350 nm": 4.0}, "mean_interband_ε2_from_800_to_2500_nm": 34}, "ground_state": {"method": "r²SCAN", "program": "dft", "energy_above_hull_meV_per_atom": 14, "magnetic_order": "none"}, "notes_on_the_results": {"notes": ["The free electrons' plasma energy is 3.08 eV (3.1 along a, 2.9 along b and 3.2 along c). The mean ε₁ first rises through zero at 0.54 eV, but with an ε₂ of 26 that is too damped to count as a plasmon. The lowest zero that is sharp, or has little loss, is the plasmon at 10.19 eV.", "Up to 8 eV, the mean ε₂ of the transitions between bands has local peaks of 42 at 1.0 eV and 7.6 at 5.6 eV. It is already over 1 at 0.3 eV, the lowest energy that is looked at, so no onset is given. A clear window, in which it stays under 1 just above the plasmon, is looked for only where the plasmon lies under 5 eV.", "Between 0.5 and 5 eV, a small sphere of it in water absorbs with its most prominent peak at 4.88 eV, where its cross-section for each volume is 89 μm² per μm³ and ε is −1.5 + 4.7i for the polarisation that absorbs most. The sphere's plasmon needs ε₁ near −3.5 and a small ε₂.", "From 5.21 eV to 5.37 eV, ε₁ is negative for one polarisation and positive for another. But to count as hyperbolic it has to be larger in size than ε₂ in both, and no such range is 0.05 eV wide. Within that stretch it comes nearest at 5.28 eV, where ε is −0.22 + 5.9i along a, 0.20 + 5.8i along b and 0.04 + 5.6i along c."]}, "run_times": {"this_property": ["r²SCAN single point with independent-particle optics (12 atoms, 160 k-points, 80-point k-mesh for the optics, 237 bands, k·p interpolation between the k-points): 4.2 min on 4 vCPUs (AMD EPYC)."]}}